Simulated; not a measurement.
{"formula": "La3Ce2PuN6", "space_group": "C2/m", "property": "plasma frequency and Fermi velocity", "method": {"name": "r²SCAN", "program": "The DFT code and BoltzTraP2 26.3.1", "known_error": "In our tests on 28 metals, its plasma frequencies missed the measured ones by 13% in the median and were mostly too high, most of all in the magnets Fe and FeSn, at 1.7 and 2.6 times the measured."}, "notes": ["BoltzTraP2 interpolated the bands from 4411 irreducible k-points. The sums over the Fermi surface are at 300 K, without spin–orbit coupling, averaged over magnetic domains. The plasma frequency is Drude's, unscreened. All electrons are taken to have one mean free path λ, which isn't calculated. Correlations that make electrons heavier are left out.", "In reality an actinide's 5f bands are much changed by spin–orbit coupling and by correlation, which are left out, so these figures are only a rough guide wherever those bands reach the Fermi level.", "These are the figures of the magnetic order that is given, and can change much with that order.", "Where Ce's 4f states lie at the Fermi level, their correlation can make the real velocity and plasma frequency far lower.", "The remaining notes are on the crystal's structure and ground state.", "r²SCAN leaves the 4f electron of trivalent Ce at the Fermi level, which can make an insulator a metal. A partly filled 4f shell has several states in r²SCAN, and a calculation can end in one that is up to 0.1 eV per atom above the lowest.", "A partly filled 5f shell has several states in r²SCAN, and a calculation can end in one that is up to 0.1 eV per atom above the lowest, with another gap and another ranking of the magnetic orders. In our tests, r²SCAN's volumes for metals with moments on plutonium ran from 6% too small to 10% too large.", "The ground state's moments on plutonium are the spins alone, without the orbital moments that spin–orbit coupling brings. The real moments on plutonium, and their order, may be quite different, and in many such metals they vanish.", "DFT can miss strong correlation in the 5f bands of plutonium, so the real states at the Fermi level may be quite different.", "r²SCAN can give a metal moments that are too large, or that the real one lacks, and can choose the wrong order."], "caution": "The crystal's structure or ground state is in some doubt; see the notes after the results.", "values": {"plasma_frequency_eV": 2.64, "rms_fermi_velocity_1e5_m_per_s": 2.92, "resistivity_times_mean_free_path_1e-16_ohm_m2": 27.0, "lowest_plasma_frequency_eV": 2.34, "highest_plasma_frequency_eV": 2.81, "resistivity_times_mean_free_path_along_best_axis_1e-16_ohm_m2": 22.2, "resistivity_times_mean_free_path_along_worst_axis_1e-16_ohm_m2": 37.4, "spin_polarisation_of_current_percent": -56}, "structure": {"cell": {"a": 6.293, "b": 10.904, "c": 6.334, "beta": 109.35}, "sites": [["La", "2a", 0, 0, 0], ["La", "4g", 0, 0.3335, 0], ["Ce", "4h", 0, 0.167, 0.5], ["Pu", "2d", 0, 0.5, 0.5], ["N", "4i", 0.2469, 0, 0.7298], ["N", "8j", 0.2397, 0.3349, 0.7271]], "relaxed_in": "r²SCAN", "starting_structure": "a calculated one from the Alexandria database"}, "ground_state": {"method": "r²SCAN", "program": "dft", "energy_above_hull_meV_per_atom": 12, "magnetic_order": "ferromagnetic", "kind_of_order_is_decided_in_this_method": false}, "notes_on_the_results": {"notes": ["The plasma frequency is 2.81 eV along b, 2.75 at 6° from a and 2.34 at 6° from the normal to the ab plane, with a root mean square of 2.64.", "The resistivity times λ is 22.2 × 10⁻¹⁶ Ω m² along b, 25.4 at 5° from a and 37.4 at 5° from the normal to the ab plane, with a harmonic mean of 27.0.", "The mean plasma frequency is 1.23 eV for the majority spin and 2.34 eV for the minority spin, which add in squares. In these sums the two spins have 0.42 and 0.11 states per eV and atom, with root-mean-square velocities of 1.54 and 5.59 × 10⁵ m/s. With one relaxation time, the current's spin polarisation is 56%, in favour of the minority spin.", "The remaining notes are on the crystal's structure and ground state.", "The magnetic order is undecided, since an order that lay near or below parallel spins in rougher runs has no final run on this structure.", "A distortion to a lower symmetry shifts atoms by up to 0.02 Å, which is averaged out in the structure that is given."]}, "run_times": {"this_property": ["r²SCAN single point with band energies, 15 runs (12 atoms, 504 k-points, spin-polarised): from 4.7 min (bands at 595 k-points) to 11 min (bands at 631 k-points) on 16 vCPUs (Intel Xeon), summing to 1.8 h.", "BoltzTraP2, band interpolation and Boltzmann transport, 3 runs (12 atoms, 10 bands): from 5 s (197 irreducible k-points) to 13 s (1,561 irreducible k-points) on 4 vCPUs (AMD EPYC), summing to 24 s.", "BoltzTraP2, band interpolation and Boltzmann transport (12 atoms, 10 bands, 4,411 irreducible k-points): 64 s on 32 vCPUs (AMD EPYC).", "Together these used 29 vCPU-hours."]}}